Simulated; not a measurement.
{"formula": "BaLaSe2", "space_group": "P6_3/mmc", "property": "plasma frequency and Fermi velocity", "method": {"name": "r²SCAN+rVV10", "program": "The DFT code and BoltzTraP2 26.3.1", "known_error": "In our tests on 28 metals, its plasma frequencies missed the measured ones by 13% in the median and were mostly too high, most of all in the magnets Fe and FeSn, at 1.7 and 2.6 times the measured."}, "notes": ["BoltzTraP2 interpolated the bands from 8008 irreducible k-points. The sums over the Fermi surface are at 300 K, without spin–orbit coupling. The plasma frequency is Drude's, unscreened. All electrons are taken to have one mean free path λ, which isn't calculated. Correlations that make electrons heavier are left out."], "caution": "The crystal's structure or ground state is in some doubt; see the notes after the results.", "values": {"plasma_frequency_eV": 3.27, "rms_fermi_velocity_1e5_m_per_s": 5.1, "resistivity_times_mean_free_path_1e-16_ohm_m2": 24.3, "lowest_plasma_frequency_eV": 3.18, "highest_plasma_frequency_eV": 3.43, "resistivity_times_mean_free_path_along_best_axis_1e-16_ohm_m2": 21.4, "resistivity_times_mean_free_path_along_worst_axis_1e-16_ohm_m2": 26.2}, "structure": {"cell": {"a": 4.387, "c": 15.082}, "sites": [["Ba", "2c", "1/3", "2/3", 0.25], ["La", "2a", 0, 0, 0], ["Se", "4f", "1/3", "2/3", 0.6134]], "relaxed_in": "r²SCAN+rVV10", "starting_structure": "a calculated one from the Alexandria database"}, "ground_state": {"method": "r²SCAN+rVV10", "program": "dft", "energy_above_hull_meV_per_atom": 50, "magnetic_order": "none"}, "notes_on_the_results": {"notes": ["The plasma frequency is 3.18 eV in the ab plane and 3.43 along c, with a root mean square of 3.27. On their own k-mesh, these sums have 0.49 states per eV and atom at the Fermi level.", "The resistivity times λ is 26.2 × 10⁻¹⁶ Ω m² in the ab plane and 21.4 along c, with a harmonic mean of 24.3.", "The remaining notes are on the crystal's structure and ground state.", "Another structure of this formula, one from Alexandria in space group R-3m, lies 22 meV per atom below the crystal."]}, "run_times": {"this_property": ["r²SCAN+rVV10 single point with band energies (8 atoms, 243 k-points, bands at 32 k-points): 21 s on 4 vCPUs (Intel Xeon).", "r²SCAN+rVV10 single point with band energies, 16 runs (8 atoms, 243 k-points): from 6 s (bands at 192 k-points) to 1.7 min (bands at 2,002 k-points) on 16 vCPUs, summing to 7.8 min.", "BoltzTraP2, band interpolation and Boltzmann transport, 6 runs (8 atoms): from 2 s (3 bands, 32 irreducible k-points) to 71 s (4 bands, 2,880 irreducible k-points) on 4 vCPUs (AMD EPYC), summing to 94 s.", "BoltzTraP2, band interpolation and Boltzmann transport (8 atoms, 4 bands, 8,008 irreducible k-points): 6.2 min on 32 vCPUs (AMD EPYC).", "Together these used 5.5 vCPU-hours."]}}